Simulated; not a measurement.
{"formula": "AuGaBr5", "space_group": "C2/c", "property": "plasma frequency and Fermi velocity", "method": {"name": "r²SCAN+rVV10", "program": "The DFT code and BoltzTraP2 26.3.1", "known_error": "In our tests on 28 metals, its plasma frequencies missed the measured ones by 13% in the median and were mostly too high, most of all in the magnets Fe and FeSn, at 1.7 and 2.6 times the measured."}, "caution": "Some of these results are doubtful; see the notes after them.", "structure": {"cell": {"a": 9.412, "b": 10.575, "c": 10.431, "beta": 122.96}, "sites": [["Au", "4a", 0, 0, 0], ["Ga", "4e", 0, 0.4395, 0.25], ["Br", "4e", 0, 0.9636, 0.25], ["Br", "8f", -0.0338, 0.3276, 0.0489], ["Br", "8f", 0.2181, 0.398, 0.8502]], "relaxed_in": "r²SCAN+rVV10", "starting_structure": "a calculated one from the Alexandria database"}, "values": {"plasma_frequency_eV": null, "rms_fermi_velocity_1e5_m_per_s": null, "resistivity_times_mean_free_path_1e-16_ohm_m2": null}, "ground_state": {"method": "r²SCAN+rVV10", "program": "dft", "energy_above_hull_meV_per_atom": 47, "magnetic_order": "none"}, "notes_on_the_results": {"notes": ["The sums over the Fermi surface are at 300 K, without spin–orbit coupling. The plasma frequency is Drude's, unscreened. All electrons are taken to have one mean free path λ, which isn't calculated. Correlations that make electrons heavier are left out. The figures below failed a check, so they are only a guide, and aren't given as values.", "The plasma frequency is 2.51 eV along c, 0.68 normal to the bc plane and 0.13 along b, with a root mean square of 1.50. The root-mean-square velocity is 5.82 × 10⁵ m/s. On their own k-mesh, these sums have 0.079 states per eV and atom at the Fermi level.", "The resistivity times λ is 52.5 × 10⁻¹⁶ Ω m² along c, 534 normal to the bc plane and 9300 along b, with a harmonic mean of 143. A product of over 999 isn't given as a value, since it is only rough, and the k-mesh's noise can make it far too low.", "These figures aren't settled: between the two densest k-meshes that were used, the lowest, the middle and the highest plasma frequency differ by 0.04, 0.11 and 0.25 eV, and their root mean square by 11%.", "A plasma frequency under 0.2 eV may be mostly the k-mesh's noise.", "These figures fail our check of the slopes at some points, where the interpolated ones are about 14% too shallow.", "The remaining notes are on the crystal's structure and ground state.", "The crystal's relaxation moved far from the starting structure.", "The ground state's bands, in r²SCAN+rVV10, touch or overlap only slightly, and that functional can close a real gap."]}, "run_times": {"this_property": ["r²SCAN+rVV10 single point with band energies, 19 runs (14 atoms, 63 k-points): from 14 s (bands at 54 k-points) to 97 s (bands at 1,145 k-points) on 16 vCPUs, summing to 15 min.", "BoltzTraP2, band interpolation and Boltzmann transport, 5 runs (14 atoms, 2 bands): from 2 s (54 irreducible k-points) to 46 s (2,713 irreducible k-points) on 4 vCPUs (AMD EPYC), summing to 60 s.", "BoltzTraP2, band interpolation and Boltzmann transport (14 atoms, 2 bands, 8,012 irreducible k-points): 2.8 min on 32 vCPUs (AMD EPYC).", "Together these used 5.7 vCPU-hours."]}}